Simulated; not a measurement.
{"subject": "Segregation of Si to the coincidence interface of Ru(0001) with bcc Ta(110)", "series": ["Guests at the coincidence interface of Ru(0001) with bcc Ta(110), in which the guest changes", "Si at the interfaces of Ru (hcp), in which the other material or the faces that meet changes"], "method": "Plane-wave PAW r²SCAN, at a cutoff of 450 eV, with no spin–orbit coupling, zero-point energy or entropy. The periodic cell has 124 sites and one guest for every 0.76 nm² of the interface, 8.1 Å from its images. Its size is fixed, and its second interface, whose atoms are held, is 15.1 Å away across the Ru. The learned potential PET-MAD proposed forms at the interface from 72 starts. r²SCAN relaxed 8 of those forms, mostly the likeliest to be lowest. The perfect crystal, in a cell of 96 sites, was searched likewise. The starts had the guest both on sites and in holes, and an atom that it replaces goes to the perfect crystal. A guest beside a vacancy wasn't tried, and a large one may lie lower there. Nor was it tried on the sites of the Ta or inside that, where it may lie lower. Relaxations ran to 0.015 eV/Å, looser than the program's default, on 5 k-points with a Gaussian smearing of 0.25 eV. Each energy is a single point on 31 k-points, at a smearing of 0.15 eV, with a search for lower electronic states, extrapolated to no smearing. In those the program solves a few k-points and interpolates to the rest, which isn't its default, and the search's trials take a coarser mesh. The other cells' meshes are about as dense. The other methods are such single points on r²SCAN's lowest structures, scaled to their own volume of Ru: PBEsol (360 eV, lengths × 0.9954) and RPBE (360 eV, lengths × 1.0116). Neighbours are an element's atoms up to 1.25 times as far as its nearest. A segregation energy is a form's energy less that of the guest's lowest form in the perfect crystal, so a negative one means that the interface binds it. Whether the guest would dissolve or precipitate isn't tested.", "known_errors": "In our tests on 6 cases at interfaces, twice the area moved the lowest segregation energy by 0.04 eV on average (8% of the mean size, and at most 0.11 eV), and the change in the work of separation by 0.07 eV on average (8% of the mean size, and at most 0.18 eV). Harder searches on other potentials found a form over 0.05 eV lower, in the bulk or at the interface, in none of 20 random cases, and on the faces in 4 of 20. None of those tests had a compound wire or SiO2. ", "lab_check": "Too few measurements could be compared to pass or fail our segregation energies at interfaces. Against the only one, a loosely measured enthalpy at Al's interface with Al₂O₃, r²SCAN bound the guest too weakly, by 57% of the measured size.", "clean_interface": {"method": "r²SCAN", "surface_cells_of_wire_and_partner": [6, 5], "angle_between_their_shortest_lattice_vectors_deg": 19.5, "wire_strain_percent": 0, "partner_principal_strains_percent": [0.2, -1.8], "wire_thickness_A": 15.1, "partner_thickness_A": 9.4, "wire_atoms_in_a_full_layer": 12, "wire_atoms_added_at_the_interface": 0, "wires_outer_layers": [{"atoms": 12, "spacing_from_the_partners_first_layer_A": 2.3}], "pairs_across_the_interface": {"Ru-Ta": {"shortest_A": 2.49, "within_3.79_A": {"pairs_per_nm2": 57.9, "mean_A": 3.06}}}, "work_of_separation_J_m2": 5.22, "work_of_parting_one_layer_within_the_wire_J_m2": 4.83, "found_by": "learned potentials' searches over translations and the number of the wire's atoms, with the lowest forms relaxed in r²SCAN. The orientation and termination were chosen, and the interface was kept sharp."}, "in_the_perfect_crystal": [{"form": "in place of Ru", "r²SCAN": {"site_without_the_guest": {"neighbours": "12 Ru at a mean 2.67 Å", "Voronoi_volume_A3": 13.5}, "guest_to_neighbours_A": {"Ru": [2.64, 2.64, 2.64, 2.64, 2.64, 2.64, 2.71, 2.71, 2.71, 2.71, 2.71, 2.71]}, "guest_Voronoi_volume_A3": 13.5, "largest_move_of_the_host_A": 0.02, "guest_Bader_charge_e": 0.35}}], "at_the_interface": [{"form": "in place of Ru, 1.2 Å from the plane", "such_places_per_nm2": 2.63, "r²SCAN": {"site_without_the_guest": {"neighbours": "9 Ru at a mean 2.69 Å and 3 Ta at a mean 2.88 Å", "Voronoi_volume_A3": 14.2}, "guest_to_neighbours_A": {"Ru": [2.48, 2.52, 2.53, 2.62, 2.63, 2.66, 2.84, 2.87, 2.94], "Ta": [2.7, 2.99, 3.03]}, "guest_Voronoi_volume_A3": 14.0, "largest_move_of_the_host_A": 0.22, "guest_Bader_charge_e": 0.09, "segregation_energy_eV": -0.5}}, {"form": "in place of Ru, 1.2 Å from the plane", "such_places_per_nm2": 2.63, "r²SCAN": {"site_without_the_guest": {"neighbours": "1 Ta at a mean 2.49 Å and 9 Ru at a mean 2.69 Å", "Voronoi_volume_A3": 14.5}, "guest_to_neighbours_A": {"Ru": [2.4, 2.49, 2.52, 2.54, 2.63, 2.63, 2.76, 2.83, 2.84], "Ta": [2.59]}, "guest_Voronoi_volume_A3": 13.7, "largest_move_of_the_host_A": 0.24, "guest_Bader_charge_e": 0.24, "segregation_energy_eV": -0.44}}, {"form": "in place of Ru, 1.1 Å from the plane (the roomiest site)", "such_places_per_nm2": 2.63, "r²SCAN": {"site_without_the_guest": {"neighbours": "1 Ta at a mean 2.49 Å and 9 Ru at a mean 2.70 Å", "Voronoi_volume_A3": 14.6}, "guest_off_that_site_A": 0.34, "guest_to_neighbours_A": {"Ru": [2.42, 2.43, 2.53, 2.57, 2.65, 2.68, 2.77, 2.8, 2.81], "Ta": [2.58]}, "guest_Voronoi_volume_A3": 13.8, "largest_move_of_the_host_A": 0.21, "guest_Bader_charge_e": 0.21, "segregation_energy_eV": -0.43}}, {"form": "in place of Ru, 1.2 Å from the plane", "such_places_per_nm2": 2.63, "r²SCAN": {"site_without_the_guest": {"neighbours": "3 Ta at a mean 2.90 Å and 9 Ru at a mean 2.69 Å", "Voronoi_volume_A3": 14.2}, "guest_to_neighbours_A": {"Ru": [2.47, 2.53, 2.54, 2.58, 2.63, 2.66, 2.85, 2.87, 2.9], "Ta": [2.69, 2.98, 3.09]}, "guest_Voronoi_volume_A3": 14.0, "largest_move_of_the_host_A": 0.22, "guest_Bader_charge_e": 0.1, "segregation_energy_eV": -0.38}}, {"form": "in place of Ru, 1.1 Å from the plane", "such_places_per_nm2": 2.63, "r²SCAN": {"site_without_the_guest": {"neighbours": "9 Ru at a mean 2.69 Å and 3 Ta at a mean 2.88 Å", "Voronoi_volume_A3": 14.4}, "guest_to_neighbours_A": {"Ru": [2.55, 2.57, 2.58, 2.63, 2.67, 2.67, 2.73, 2.86, 2.87], "Ta": [2.77, 2.84, 3.07]}, "guest_Voronoi_volume_A3": 14.2, "largest_move_of_the_host_A": 0.15, "guest_Bader_charge_e": 0.02, "segregation_energy_eV": -0.38}}, {"form": "in place of Ru, 1.1 Å from the plane", "such_places_per_nm2": 2.63, "r²SCAN": {"site_without_the_guest": {"neighbours": "9 Ru at a mean 2.68 Å and 3 Ta at a mean 2.88 Å", "Voronoi_volume_A3": 14.3}, "guest_to_neighbours_A": {"Ru": [2.54, 2.56, 2.58, 2.61, 2.64, 2.67, 2.71, 2.86, 2.88], "Ta": [2.76, 2.83, 3.12]}, "guest_Voronoi_volume_A3": 14.1, "largest_move_of_the_host_A": 0.12, "guest_Bader_charge_e": 0.06, "segregation_energy_eV": -0.35}}, {"form": "in place of Ru, 3.3 Å from the plane (the tightest site)", "such_places_per_nm2": 2.63, "r²SCAN": {"site_without_the_guest": {"neighbours": "12 Ru at a mean 2.67 Å", "Voronoi_volume_A3": 13.4}, "guest_to_neighbours_A": {"Ru": [2.6, 2.61, 2.62, 2.62, 2.63, 2.64, 2.69, 2.69, 2.7, 2.76, 2.77, 2.77]}, "guest_Voronoi_volume_A3": 13.5, "largest_move_of_the_host_A": 0.13, "guest_Bader_charge_e": 0.34, "segregation_energy_eV": -0.04}}], "lowest_form": {"segregation_energy_eV": {"r²SCAN": -0.5, "PBEsol": -0.47, "RPBE": -0.44}, "agreement": "The methods agree on the sign. In r²SCAN, PBEsol and RPBE the interface binds the guest. They span 0.06 eV, or 12% of the largest."}, "cohesion": {"method": "The cell is parted between its two materials by 13 Å of vacuum, with a dipole correction, and relaxed. The change in the work of separation is the guest's energy on the faces less that in its lowest form at the interface (Rice and Wang's measure), so a positive one strengthens it and a negative one embrittles it. This is ideal brittle parting, with no plasticity, and it matters only as far as the guest gathers there. r²SCAN relaxed 2 of the potential's forms on the faces. The two materials stay joined at the cell's second interface.", "lab_check": "This sort missed its lab check, of the sign of a guest's effect on adhesion. With the guest in the lowest form that counted on either face, r²SCAN (in some cases r²SCAN+rVV10) had the right sign in 12 of 13 cases where it lowers a measured adhesion, and in 6 of 11 where it raises one (3 of 11 before we found values on oxides' faces unsound, and stopped counting them). With the guest kept on the wire's face those were 9 of 13 and 9 of 11. Most of the measurements are loose, and a bare face can be far more reactive than a real one.", "doubts": ["Some of these results are doubtful; see the notes after them."], "with_the_guest_on_the_face_of_the_wire": {"form": "in place of Ru, in the outermost plane of the face of Ru", "r²SCAN": {"site_without_the_guest": {"neighbours": "9 Ru at a mean 2.66 Å"}, "guest_to_neighbours_A": {"Ru": [2.58, 2.58, 2.58, 2.69, 2.7, 2.71, 2.72, 2.75, 2.75]}, "largest_move_of_the_host_A": 0.05, "guest_Bader_charge_e": 0.15, "change_in_work_function_eV": -0.05, "segregation_energy_eV": -1.17}, "change_in_work_of_separation_eV_per_guest": {"r²SCAN": -0.68, "PBEsol": -0.72, "RPBE": -0.63}}, "with_the_guest_on_the_face_of_the_other_material": {"form": "added, 1.6 Å beyond the outermost plane of the face of Ta", "r²SCAN": {"guest_to_neighbours_A": {"Ta": [2.46, 2.46, 2.74, 2.74]}, "largest_move_of_the_host_A": 0.22, "guest_Bader_charge_e": -0.84, "change_in_work_function_eV": -0.04}}, "notes_on_the_results": {"doubts": ["The clean Ru parts more easily within itself, so this isn't where the joint would break, and its own atoms may also gain by staying on the other face."]}}, "structure": {"about": "The lowest form at the interface, relaxed in r²SCAN, in Å, from the guest outwards. The interface is normal to z.", "cell": [[-4.056, 7.026, 0.0], [-6.76, -7.026, 0.0], [-0.544, -0.341, 24.447]], "atoms": "Si 0.00 0.00 0.00; Ru 1.22 2.16 0.07; Ru -2.51 -0.20 0.18; Ru 1.28 0.64 -2.08; Ru -1.45 0.68 -2.08; Ru 1.19 -2.34 0.15; Ru -0.11 -1.66 -2.07; Ta -0.50 -1.20 2.36; Ru 2.83 -0.17 0.13; Ru -1.55 2.41 0.09; Ru -1.44 -2.56 0.09; Ta -0.94 1.58 2.36; Ta 1.87 0.28 2.37; Ru -0.12 2.99 -2.06; Ru 2.60 -1.68 -2.04; Ru -2.80 -1.69 -2.03; Ru -0.10 -0.12 -4.16; Ta 1.49 3.09 2.39; Ta -3.52 0.30 2.39; Ta 2.56 -2.56 2.39; Ru 2.57 3.01 -2.06; Ru -0.08 4.50 0.08; Ta -2.87 -2.56 2.38; Ru 3.97 0.68 -2.07; Ru 3.90 2.33 0.05; Ta 0.14 -3.91 2.39; Ru -4.10 0.64 -2.08; Ru 1.21 -4.00 -2.07; Ru -1.46 -4.04 -2.07; Ta 0.50 0.97 4.74; Ru -0.12 -4.88 0.07; Ru 1.24 2.21 -4.18; Ru 2.62 -0.13 -4.18; Ru -1.47 2.24 -4.18; Ru 1.24 -2.45 -4.16; Ru -2.79 -0.13 -4.17; Ru -1.46 -2.47 -4.17; Ta -1.93 -0.44 4.74; Ta 1.05 -1.85 4.73; Ru 2.54 4.59 0.12; Ta -2.46 2.36 4.75; Ru 1.25 5.37 -2.06; Ta 3.47 -0.44 4.75; Ta -1.39 -3.24 4.74; Ta 2.95 2.36 4.74; Ta -0.04 3.79 4.74; Ru 3.94 2.22 -4.17; Ru -0.11 4.56 -4.15; Ta -2.29 -5.43 2.37; Ta 0.88 5.84 2.37; Ru -0.11 -4.81 -4.17; Ru 1.24 0.65 -6.31; Ru -1.46 0.66 -6.31; Ru -0.11 -1.69 -6.31; Ta -4.35 -1.85 4.74; Ru 2.60 4.57 -4.15; Ru 5.31 -0.12 -4.16; Ru -0.11 3.00 -6.30; Ru 2.59 -1.69 -6.30; Ru 1.33 6.96 0.07; Ru -2.82 -1.69 -6.30; Ta -0.43 -1.12 7.08; Ta -0.98 1.69 7.08; Ta 2.01 0.26 7.08; Ru 2.59 3.00 -6.31; Ru 3.95 0.65 -6.31; Ru 1.24 -4.03 -6.31; Ru -4.17 0.65 -6.31; Ru -1.46 -4.03 -6.31; Ta -0.86 -6.06 4.74; Ta -3.40 0.27 7.08; Ta 1.47 3.09 7.08; Ta 2.57 -2.54 7.06; Ta -2.84 -2.53 7.07; Ta 0.12 -3.94 7.08; Ru 1.24 5.34 -6.30; Ru -0.11 -0.14 -8.45; Ru 1.24 2.21 -8.45; Ru 2.58 -0.13 -8.46; Ru -1.46 2.20 -8.45; Ru 1.23 -2.48 -8.45; Ru -2.82 -0.13 -8.46; Ru -1.48 -2.46 -8.46; Ta -2.33 -5.33 7.08; Ta 0.92 5.91 7.08; Ta 0.50 0.94 9.44; Ru 3.95 2.20 -8.45; Ru -0.12 4.56 -8.45; Ta -1.92 -0.39 9.46; Ta 1.13 -1.80 9.46; Ru -0.11 -4.81 -8.46; Ru 2.58 4.55 -8.45; Ru 5.30 -0.14 -8.46; Ta -1.27 -3.25 9.42; Ta -2.51 2.46 9.45; Ta 3.49 -0.39 9.46; Ta 0.08 3.77 9.42; Ta 2.90 2.46 9.45; Ta -4.28 -1.80 9.46; Ru 1.22 0.66 -10.57; Ru -1.47 0.62 -10.56; Ru -0.14 -1.71 -10.57; Ru -0.12 3.00 -10.56; Ru 2.56 -1.69 -10.56; Ru -2.85 -1.69 -10.56; Ru 2.61 2.98 -10.54; Ta -0.85 -6.08 9.44; Ru 3.94 0.63 -10.56; Ru 1.26 -4.05 -10.54; Ru -4.19 0.66 -10.57; Ru -1.47 -4.03 -10.56; Ru -0.63 -0.54 11.73; Ru 1.21 5.32 -10.57; Ru 2.00 -0.43 11.74; Ru 0.72 1.94 11.75; Ru -1.93 1.79 11.77; Ru 0.63 -2.87 11.75; Ru -2.13 -2.77 11.71; Ru -3.41 -0.43 11.74; Ru 3.48 1.79 11.77; Ru -0.78 4.25 11.71; Ru 1.98 4.15 11.75; Ru 4.78 -0.54 11.73; Ru -0.63 -5.08 11.75"}, "run_times": ["relaxations with the learned potential PET-MAD, which propose the guest's sites, 3 runs (96 to 124 atoms): 115 to 163 s each on 16 vCPUs (AMD EPYC).", "r²SCAN relaxation, 14 runs (96 to 125 atoms): 79 to 5,434 s each on 8 vCPUs (AMD EPYC, Intel Xeon).", "r²SCAN single point, with a search for lower electronic states, in the DFT code, 2 runs (96 atoms): 659 to 755 s each on 8 vCPUs (AMD EPYC).", "PBEsol stresses of the perfect crystal, for its lattice, in the DFT code (2 atoms): 13 s on 16 vCPUs (AMD EPYC).", "PBEsol single point, with a search for lower electronic states, in the DFT code, 2 runs (96 atoms): 295 to 334 s each on 8 vCPUs (AMD EPYC).", "RPBE stresses of the perfect crystal, for its lattice, in the DFT code (2 atoms): 13 s on 16 vCPUs (AMD EPYC).", "RPBE single point, with a search for lower electronic states, in the DFT code, 2 runs (96 atoms): 255 to 441 s each on 8 vCPUs (AMD EPYC).", "r²SCAN single point, with a search for lower electronic states, in the DFT code (124 atoms): 1,109 s on 16 vCPUs (Intel Xeon).", "r²SCAN single point, with a search for lower electronic states, in the DFT code, 9 runs (124 to 125 atoms): 50 to 78 s each on one H100.", "PBEsol single point, with a search for lower electronic states, in the DFT code, 3 runs (124 to 125 atoms): 25 to 50 s each on one H100.", "PBEsol single point, with a search for lower electronic states, in the DFT code, 2 runs (124 atoms): 380 to 1,475 s each on 16 vCPUs (AMD EPYC, Intel Xeon).", "RPBE single point, with a search for lower electronic states, in the DFT code, 3 runs (124 to 125 atoms): 23 to 41 s each on one H100.", "RPBE single point, with a search for lower electronic states, in the DFT code, 2 runs (124 atoms): 409 to 787 s each on 16 vCPUs (AMD EPYC, Intel Xeon).", "r²SCAN relaxation, in which at least one calculation stopped for want of memory, 4 runs: 601 to 764 s each on 8 vCPUs (AMD EPYC, Intel Xeon).", "r²SCAN relaxation (124 atoms): 16 s on one H200.", "r²SCAN relaxation, 3 runs (124 to 125 atoms): 16 to 23 s each on one H100.", "r²SCAN single point, with a search for lower electronic states, in the DFT code (124 atoms): 65 s on one H200."]}